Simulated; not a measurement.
{"formula": "CaBi2O6", "space_group": "P4_2/mnm", "property": "lattice thermal conductivity", "of": {"temperature_K": 300}, "method": {"name": "the phonons' Boltzmann equation with three-phonon, four-phonon and isotope scattering but none by electrons, and wave-like tunnelling between branches, on forces from r²SCAN", "program": "The DFT code, phono3py 4.13 and FourPhonon 1.3, with our own scripts for the force constants", "known_error": "In our test of r²SCAN near 300 K on 44 crystals that are bonded in three dimensions, it lay typically 13% above single crystals' measured values and 50% above polycrystals', and one in ten was off by a factor of 2. None of those was a metal or a magnet, or held hydrogen."}, "notes": ["The crystal is taken as perfectly ordered, and any mixing of its elements on one kind of site, as in a solid solution, would usually lower the conductivity, and greatly if their masses differ widely.", "The conductivity is a mean over directions, for the perfect lattice as it is at 0 K, whether or not that survives to this temperature.", "The force constants were fitted to the forces in 66 randomly displaced supercells, without the long-range forces of Born charges, which need a gap.", "In r²SCAN the crystal has no gap, or one of under 0.1 eV. Heat that electrons carry, which is most of a good metal's, is left out, and so is their scattering of phonons. In our test, InAs, InSb and black phosphorus, whose calculated gaps are under 0.1 eV, came within 13% of their measured conductivities. Cu, TiC and θ-TaN came within 15% of the lattice's part in published calculations that have that scattering, but W was 4 times as high. Al was about 2 to 3.5 times as high as published even without it. TiN, HfN, TaC and NbC, which were checked for their high values, were 4 to 9 times as high as published lattice parts.", "The strongest bonds set the cubic forces' share, which says little of a loosely held atom.", "The carriers' medians are weighted by the heat that each mode carries, and that of the free path needn't be the product of the other two. These medians follow whichever modes still carry the heat, so more scattering can raise them.", "Branches are counted from the lowest at each wavevector.", "The phonons' mesh has 405 wavevectors, and a listed mode's share of the heat is that of all its equivalent wavevectors together. The modes nearest Γ also stand for the longer waves that the mesh misses, so their shares, and those of the lowest frequencies, depend on the mesh.", "Tunnelling between branches is in the conductivity, and is left out of the shares of the heat and of the medians.", "An element's sites are numbered in the order in which the structure lists them.", "The heat capacity and the diffusivity too are the vibrations' alone.", "The supercells' electrons are smeared by 0.2 eV, which weakens any anomaly that comes from the Fermi surface.", "Wavevectors q are in the reciprocal axes of the conventional cell.", "The vibrations are calculated without spin–orbit coupling, which can shift them with such heavy atoms.", "The remaining notes are on the crystal's structure and ground state.", "The ground state's two gaps alone don't show whether spin–orbit coupling has inverted the bands."], "caution": "The crystal's structure or ground state is in some doubt; see the notes after the results.", "structure": {"cell": {"a": 5.013, "c": 10.111}, "sites": [["Ca", "2a", 0, 0, 0], ["Bi", "4e", 0, 0, 0.3328], ["O", "4f", 0.3178, 0.3178, 0], ["O", "8j", 0.2979, 0.2979, 0.3214]], "relaxed_in": "r²SCAN", "starting_structure": "a guess, made by putting other elements into another crystal's structure, and relaxing or resizing it with learned potentials"}, "values": {"conductivity_W_per_m_K": 8.8, "conductivity_by_axis_W_per_m_K": {"a": 9.0, "b": 9.0, "c": 8.4}, "isotopically_pure_conductivity_W_per_m_K": 8.8, "conductivity_in_100_nm_grains_W_per_m_K": 5.4, "conductivity_by_axis_within_one_100_nm_grain_W_per_m_K": {"a": 5.9, "b": 5.9, "c": 4.5}, "frequency_below_which_heat_is_carried_in_100_nm_grains_cm-1": {"50%": 72, "90%": 192}, "percent_of_heat_by_the_lowest_three_branches_in_100_nm_grains": 52, "lattice_thermal_diffusivity_mm2_per_s": 3.7, "isochoric_heat_capacity_MJ_per_m3_K": 2.36, "heat_carriers": {"median_free_path_nm": 55, "median_speed_km_per_s": 2.6, "median_lifetime_ps": 17, "percent_of_heat_capacity_that_carries_half_the_heat": 1.2}, "frequency_below_which_heat_is_carried_cm-1": {"50%": 55, "90%": 137}, "percent_of_heat_by_frequency_cm-1": {"0 to 25": 10, "25 to 50": 31, "50 to 75": 27, "75 to 100": 15, "100 to 125": 5, "125 to 150": 2, "150 to 175": 2, "175 to 200": 2, "200 to 225": 1, "over 225": 4}, "percent_of_heat_by_branch": {"1": 31, "2": 22, "3": 14, "4": 4, "5": 5, "6": 6, "7 to 54": 18}, "modes_that_carry_the_most_heat": [{"branch": 1, "at": "q = (1/9, 0, 0)", "equivalent_wavevectors": 4, "frequency_cm-1": 20, "speed_km_per_s": 2.6, "lifetime_ps": 180, "percent_of_heat": 4.7}, {"branch": 3, "at": "q = (0, 0, 1/5)", "equivalent_wavevectors": 2, "frequency_cm-1": 39, "speed_km_per_s": 5.8, "lifetime_ps": 78, "percent_of_heat": 4.1}, {"branch": 2, "at": "q = (1/9, 0, 1/5)", "equivalent_wavevectors": 8, "frequency_cm-1": 36, "speed_km_per_s": 3.8, "lifetime_ps": 33, "percent_of_heat": 2.8}, {"branch": 1, "at": "q = (1/9, 0, 1/5)", "equivalent_wavevectors": 8, "frequency_cm-1": 27, "speed_km_per_s": 2.7, "lifetime_ps": 57, "percent_of_heat": 2.5}, {"branch": 2, "at": "q = (2/9, 1/9, 1/5)", "equivalent_wavevectors": 16, "frequency_cm-1": 55, "speed_km_per_s": 3.4, "lifetime_ps": 24, "percent_of_heat": 2.4}, {"branch": 2, "at": "q = (1/9, 1/9, 1/5)", "equivalent_wavevectors": 8, "frequency_cm-1": 41, "speed_km_per_s": 3.4, "lifetime_ps": 38, "percent_of_heat": 2.4}, {"branch": 1, "at": "q = (0, 0, 1/5)", "equivalent_wavevectors": 2, "frequency_cm-1": 17, "speed_km_per_s": 2.6, "lifetime_ps": 210, "percent_of_heat": 2.3}, {"branch": 2, "at": "q = (0, 0, 1/5)", "equivalent_wavevectors": 2, "frequency_cm-1": 17, "speed_km_per_s": 2.6, "lifetime_ps": 210, "percent_of_heat": 2.3}], "heat_capacity_weighted_anharmonic_linewidth_percent_of_frequency": 1.9, "cubic_forces_at_classical_thermal_displacements_percent_of_harmonic": 17, "four_phonon_percent_of_heat_carrying_phonons_scattering": 11, "tunnelling_percent_of_conductivity": 3}, "ground_state": {"method": "r²SCAN", "program": "dft", "energy_above_hull_meV_per_atom": 55, "magnetic_order": "none"}, "notes_on_the_results": {"notes": ["The conductivity would be 14% higher without four-phonon scattering, and unchanged in the relaxation-time approximation.", "Our own correction for the longest sound waves, which phono3py's mesh samples poorly, gives 12% of the conductivity.", "The grains' walls are taken to scatter every phonon. The conductivity in grains includes 0.30 W/(m K) of tunnelling, which was calculated again with the walls' scattering added to the modes' widths. The values by axis within one grain include tunnelling.", "Tunnelling isn't calculated again for the mean values without four-phonon scattering and with one isotope of each element, but is held at 0.30 W/(m K).", "By the fitted force constants, the lowest optical mode at Γ is 38 cm⁻¹, moving the atoms mostly perpendicular to c, with 100% of its kinetic energy on O (72% on O2 and 28% on O1); and the lowest mode of the waves that double the cell, at Z, is 39 cm⁻¹, moving the atoms mostly perpendicular to c, with 77% of its kinetic energy on Bi and 15% on O (12% on O2). Under 40 cm⁻¹ the fit can be off by tens of cm⁻¹, and can hide a weak instability. A mode can be low because its atoms are heavy, so these shares needn't show which atom is held most loosely.", "A separate calculation of its harmonic spectrum, by frozen waves, found no imaginary mode at its own wavevectors.", "The remaining notes are on the crystal's structure and ground state.", "Another structure of this formula, one built by analogy with a form of SrBi₂O₆, in space group P-31m, lies 27 meV per atom below the crystal.", "In r²SCAN, a gap as narrow as this crystal's is often half the real one, or less."]}, "run_times": {"this_property": ["Drawing of randomly displaced supercells: 2 s on 4 vCPUs (AMD EPYC).", "r²SCAN single point, 70 runs: from 23 s (54 atoms, 36 k-points) to 77 s (90 atoms, 30 k-points) on 16 vCPUs, summing to 53 min.", "phono3py and FourPhonon, phonon Boltzmann transport with three-phonon scattering and randomly sampled four-phonon processes, after a fit of force constants to given forces (18 atoms, 405 three-phonon q-points): 2.3 min on 16 vCPUs (AMD EPYC).", "Together these used 15 vCPU-hours."]}}